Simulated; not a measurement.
{"formula": "La3As2S", "space_group": "Immm", "property": "optical response and colour of a metal", "method": {"name": "r²SCAN+rVV10", "program": "dft", "known_error": "In our tests on 21 metals, its reflectance near 633 nm missed the measured one by 4 percentage points in the median, but by 19 to 28 in copper, TiN and AuAl₂, and in an earlier test by 38 in VN."}, "notes": ["The spectrum is that of independent particles, without local fields or spin–orbit coupling. The free electrons' damping isn't calculated, but taken as 0.1 eV. The transitions between bands are smeared by 0.1 eV, and their lifetimes, which would smooth peaks and dips, are left out.", "A reflectance is a flat surface's at normal incidence, and the colour is that of its mirror reflection in daylight. They and ε are means over polarisations. The film is free-standing and has that mean ε, and the sunlight is AM1.5G. The sphere is far smaller than the wavelength, and a value for a range is a mean over photon energy.", "r²SCAN+rVV10 misplaces the f levels of La, so the transitions from or to them are unreliable.", "The lowest plasmon is taken as the first energy at which ε₁ rises through zero with an ε₂ under 2, or under 5 if that zero is sharp. The strongest peak of energy loss can lie far higher."], "structure": {"cell": {"a": 4.304, "b": 6.077, "c": 12.865}, "sites": [["La", "2a", 0, 0, 0], ["La", "4i", 0, 0, 0.334], ["As", "4j", 0.5, 0, 0.167], ["S", "2d", 0.5, 0, 0.5]], "relaxed_in": "r²SCAN+rVV10", "starting_structure": "a calculated one from the Alexandria database"}, "values": {"unscreened_plasma_energy_of_free_electrons_eV": 3.7, "least_unscreened_plasma_energy_over_polarisations_eV": 3.63, "polarisation_of_plasmon_and_onset": "none, as they are those of the mean ε", "lowest_plasmon_eV": 1.22, "interband_onset_eV": null, "width_of_clear_window_above_plasmon_eV": 0.43, "reflectance_percent": {"450 nm": 28, "550 nm": 29, "633 nm": 28, "650 nm": 27}, "permittivity_at_633_nm": {"ε1": 8.8, "ε2": 4.0}, "interband_ε2": {"0.5 eV": 1.9, "0.75 eV": 0.48, "1 eV": 0.22, "1.25 eV": 0.13, "1.5 eV": 0.2, "2 eV": 4.3, "3 eV": 5.6, "5 eV": 7.8}, "colour_CIELAB": {"L*": 61, "a*": -1, "b*": 1, "C*": 2}, "sunlight_absorbed_by_an_opaque_piece_percent": 64, "daylight_through_a_10_nm_film_percent": 53, "width_of_hyperbolic_range_eV": 0.0, "absorption_of_a_small_sphere_in_water_um2_per_um3": {"400 to 700 nm": 9.6, "700 to 1350 nm": 15}, "mean_interband_ε2_from_800_to_2500_nm": 0.4}, "ground_state": {"method": "r²SCAN+rVV10", "program": "dft", "energy_above_hull_meV_per_atom": 0, "magnetic_order": "none"}, "notes_on_the_results": {"notes": ["The free electrons' plasma energy is 3.70 eV (3.6 along a, 3.8 along b and 3.7 along c). With the transitions between bands, the lowest plasmon lies at 1.22 eV, where the mean ε₁ rises through zero and ε₂, with the free electrons' part, is 0.88. By axis, the lowest plasmons are: 1.22 eV along a, 1.21 eV along b and 1.24 eV along c.", "Up to 8 eV, the mean ε₂ of the transitions between bands has local peaks of 8.5 at 4.3 eV and 9.4 at 6.4 eV. It is already over 1 at 0.3 eV, the lowest energy that is looked at, so no onset is given. But it falls under 1 higher up. Counting only energies below 5 eV, it stays there longest from 0.60 eV, and that stretch ends at 1.66 eV. It stays under 1 from the plasmon up to 1.66 eV, which is a clear window of 0.43 eV.", "Between 0.5 and 5 eV, a small sphere of it in water absorbs with its most prominent peak at 1.07 eV, where its cross-section for each volume is 84 μm² per μm³ and ε is −3.4 + 1.2i for the polarisation that absorbs most. The sphere's plasmon needs ε₁ near −3.5 and a small ε₂.", "From 6.46 eV to 6.59 eV, ε₁ is negative for one polarisation and positive for another. But to count as hyperbolic it has to be larger in size than ε₂ in both, and no such range is 0.05 eV wide. Within that stretch it comes nearest at 6.51 eV, where ε is −0.48 + 9.9i along a, 0.37 + 8.4i along b and −0.42 + 9.4i along c."]}, "run_times": {"this_property": ["r²SCAN+rVV10 single point with independent-particle optics (6 atoms, 360 k-points, 83 empty bands, k·p interpolation between the k-points): 29 min on 4 vCPUs (AMD EPYC)."]}}